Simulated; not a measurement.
{"formula": "Hf6IrGa2", "space_group": "P-62m", "property": "Mössbauer parameters", "of": {"nucleus": "193Ir"}, "method": {"name": "r²SCAN", "program": "dft", "known_error": "These runs use's own PAW data, which differ from the ground state's."}, "notes": ["Spin–orbit coupling is left out, which can move the gradients at and beside Hf and Ir. In our tests it moved some heavy elements' by next to nothing, and Bi's in Bi₂Se₃ by over half."], "structure": {"cell": {"a": 7.818, "c": 3.362}, "sites": [["Hf", "3f", 0.4, 0, 0], ["Hf", "3g", 0.738, 0, 0.5], ["Ir", "1a", 0, 0, 0], ["Ga", "2d", "1/3", "2/3", 0.5]], "relaxed_in": "r²SCAN", "starting_structure": "a calculated one from the Alexandria database"}, "values": {"sites": {"Ir": {"isomer_shift_mm_per_s": 2.6, "quadrupole_splitting_mm_per_s": 7.78, "Vzz_1e21_V_per_m2": 50.4, "asymmetry": 0, "Vzz_axis": "along c"}}}, "ground_state": {"method": "r²SCAN", "program": "dft", "energy_above_hull_meV_per_atom": 41, "magnetic_order": "none"}, "notes_on_the_results": {"notes": ["The parameters are for atoms at rest. Velocities are for the γ ray of 73 keV. The splitting has the sign of eQVzz, for the ground level's tabulated quadrupole moment Q of +751 mb (Stone, IAEA, INDC(NDS)-0833, 2021).", "By Löwdin's projections in the DFT code, Ir's d orbitals hold 7.90 electrons, and dxy + dx²−y² − (dxz + dyz)/2 − dz² is −0.02, with z along the axis of Vzz. These counts move charge from anions to cations, so they compare only between sites with like neighbours, and to about 0.03 electron. A positive imbalance makes Vzz more positive, but uneven p orbitals, which aren't counted, often outweigh it.", "The isomer shift is against Ir metal, from the density at the nucleus by a straight line that is fitted to the measured shifts of 7 sites. So few sites make the known error itself unsure, and five of them are complex ions, which we calculated in salts of our own choice."]}, "run_times": {"this_property": ["r²SCAN single point with electric field gradients (9 atoms, 2,904 k-points): 3.6 min on 4 vCPUs (Intel Xeon).", "r²SCAN single point with electric field gradients on a coarser k-mesh as a check (9 atoms, 1,216 k-points): 42 s on 4 vCPUs (Intel Xeon).", "r²SCAN single point (9 atoms, 735 k-points): 60 s on 4 vCPUs (AMD EPYC).", "Together these used 21 vCPU-minutes."]}}